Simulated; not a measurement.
{"formula": "Ag4TeSe2", "space_group": "P1", "property": "relaxed structure and formation energy", "method": {"name": "r²SCAN", "program": "dft", "known_error": "On compounds other than oxides and halides in our tests, it missed measured formation enthalpies by 0.06 eV per atom and volumes by 1.6% on average. Its competing phases and elements may have used any of our builds. Put on one zero, their energies agreed within 0.13 meV per atom in nine of ten, but about one magnetic run in fifty ended in another state."}, "notes": ["The values with spin–orbit coupling rest on a further run, with no atom moved. All the others leave it out.", "The hull is built from a list of measured and predicted phases of these elements, in the same method. Most of those were relaxed by a learned potential and then loosely by DFT, which in a few left the potential's cell as it was.", "In our tests the cohesive energies of 22 transition metals missed by 0.4 eV per atom on average, and a compound carries its elements' errors in proportion.", "A label such as Ag1 counts that element's sites, in the structure's order.", "The formation energy is relative to fcc Ag, trigonal Te and trigonal Se.", "r²SCAN puts Cu's and Ag's filled d levels too high, so such a compound's gap is typically 0.6 to 1.1 eV too narrow, and can close."], "caution": "Some of these results are doubtful; see the notes after them.", "values": {"formation_energy_eV_per_atom": -0.076, "energy_above_hull_meV_per_atom": 38, "cohesive_energy_eV_per_atom": 2.76, "band_gap_eV": 0.49, "gap_is_direct": false, "least_direct_gap_eV": 0.65, "density_g_per_cm3": 7.25, "volume_Å3_per_atom": 23.44, "magnetic_order": "none", "formation_energy_with_spin_orbit_eV_per_atom": -0.072, "band_gap_with_spin_orbit_eV": 0.47, "least_direct_gap_with_spin_orbit_eV": 0.6, "dimensions_of_bonding": 3, "is_polar": true, "nearest_neighbours_Å": {"Ag–Se": 2.51, "Te–Se": 2.68, "Ag–Te": 2.72}, "neighbours": {"Ag1": "3 Se (2 at 2.58 and 1 at 3.15 Å) and 4 Ag at 2.86 to 3.26 Å [1 more Se at 3.67 Å]", "Ag2": "2 Se at 2.58 and 2.79 Å, 2 Te at 2.72 and 3.39 Å and 2 Ag at 2.96 and 3.08 Å [AgSe₂Te₂, with angles of 69 to 141°]", "Ag3": "2 Se at 2.51 and 2.55 Å (170° apart) and 4 Ag at 2.94 to 3.16 Å", "Ag4": "3 Se (1 at 2.67, 1 at 2.73 and 1 at 2.86 Å), 1 Te at 2.79 Å and 2 Ag at 2.94 and 3.08 Å [AgSe₃Te, with angles of 82 to 132°]", "Ag5 and Ag7": "2 Se at 2.63 to 2.81 Å, 1 Te at 2.73 Å and 3 Ag at 2.86 to 3.05 Å [more Te from 3.62 Å]", "Ag6": "2 Se at 2.63 and 2.75 Å, 2 Te at 2.72 and 3.51 Å and 4 Ag at 2.92 to 3.07 Å [1 more Te at 3.75 Å]", "Ag8": "3 Se (1 at 2.80, 1 at 2.82 and 1 at 2.88 Å), 1 Te at 2.85 Å and 3 Ag (1 at 2.92, 1 at 2.96 and 1 at 3.10 Å) [AgSe₃Te, with angles of 82 to 145°; 1 more Te at 3.69 Å]", "Te1": "1 Se at 2.68 Å and 5 Ag (3 at 2.73 to 2.85 and 2 at 3.39 to 3.51 Å)", "Te2": "3 Ag (2 at 2.72 and 1 at 2.73 Å) and 2 Se at 2.77 and 3.11 Å", "Se1": "5 Ag at 2.51 to 2.80 Å", "Se2": "5 Ag at 2.58 to 2.88 Å and 1 Te at 3.11 Å", "Se3": "4 Ag at 2.58 to 2.86 Å and 1 Te at 2.68 Å", "Se4": "5 Ag at 2.55 to 3.15 Å and 1 Te at 2.77 Å"}, "lowest_mixture_of_other_formulas": [{"formula": "Ag2Se", "space_group": "P2_12_12_1", "share_of_atoms": 0.857, "formation_energy_eV_per_atom": -0.132, "structure_is_from": "the Materials Project"}, {"formula": "Te", "share_of_atoms": 0.143}], "energy_above_that_mixture_meV_per_atom": 38}, "structure": {"cell": {"a": 6.46, "b": 6.595, "c": 8.946, "alpha": 114.91, "beta": 102.19, "gamma": 96.98}, "sites": [["Ag", "1a", 0, 0, 0], ["Ag", "1a", -0.0071, 0.1, 0.4292], ["Ag", "1a", -0.0212, 0.4931, 0.95], ["Ag", "1a", 0.07, 0.7106, 0.5234], ["Ag", "1a", 0.4442, 0.1371, 0.015], ["Ag", "1a", 0.5738, 0.6783, 0.8813], ["Ag", "1a", 0.2891, 0.5231, 0.2554], ["Ag", "1a", 0.6822, 0.3515, 0.5845], ["Te", "1a", 0.4405, 0.0752, 0.693], ["Te", "1a", 0.6134, 0.7846, 0.2157], ["Se", "1a", 0.138, 0.4796, 0.7135], ["Se", "1a", 0.3194, 0.1352, 0.2755], ["Se", "1a", 0.7409, 0.8278, 0.6916], ["Se", "1a", 0.8514, 0.4545, 0.1899]], "relaxed_in": "r²SCAN", "before_relaxation": {"source": "a calculated one from the Alexandria database", "space_group": "P1", "cell": {"a": 6.198, "b": 6.89, "c": 9.006, "alpha": 110.53, "beta": 104.76, "gamma": 94.89}, "sites": [["Ag", "1a", 0, 0, 0], ["Ag", "1a", 0.0074, 0.0293, 0.4179], ["Ag", "1a", 0.0482, 0.4611, 0.9306], ["Ag", "1a", 0.0902, 0.6426, 0.4573], ["Ag", "1a", 0.4511, 0.2191, 0.0408], ["Ag", "1a", 0.5208, 0.5377, 0.8931], ["Ag", "1a", 0.5432, 0.4959, 0.4024], ["Ag", "1a", 0.6887, 0.2392, 0.6126], ["Te", "1a", 0.3978, 0.006, 0.6993], ["Te", "1a", 0.5965, 0.7661, 0.2341], ["Se", "1a", 0.1015, 0.4133, 0.6471], ["Se", "1a", 0.3424, 0.0798, 0.2678], ["Se", "1a", 0.6897, 0.7466, 0.7342], ["Se", "1a", 0.9038, 0.3874, 0.1482]]}}, "notes_on_the_results": {"notes": ["DFT reaches this structure both by itself and after a learned potential has taken the relaxation's first steps. No distortion of lower symmetry was looked for, except any that an order of spins or orbitals brings, so the crystal may be unstable against one.", "With a gap as narrow as this crystal's, r²SCAN can put the wrong valley lowest, as it does in Ge.", "The crystal's relaxation moved far from the starting structure.", "Through its 2 to 3 Se, each Ag shares an edge with 0 to 1 Ag, and corners with 6 to 9 Ag (Ag–Se–Ag 65 to 172°). That count leaves out Te.", "Another structure of this formula, one from Alexandria in space group P1 too, lies 1 meV per atom above the crystal, which counts as a tie, and has nearly the same volume.", "No moments survive from a start with parallel spins.", "The band gap is indirect, from a point near k = (0.53, 0.01, −0.25) to a point near k = (0.24, −0.25, 0.03). The least direct gap lies at a point near k = (0.28, −0.27, 0.06). Here k is in the reciprocal axes of the conventional cell."]}, "run_times": {"relaxation_and_ground_state": ["The learned potential PET-MAD, first guess at the structure, which DFT may not use (14 atoms): 14 s on 4 vCPUs (AMD EPYC).", "r²SCAN single point, 6 runs (14 atoms): from 22 s (45 k-points) to 2.3 min (128 k-points) on 4 vCPUs (Intel Xeon), summing to 7.8 min.", "r²SCAN single point (14 atoms, 144 k-points): 38 s on 16 vCPUs (Intel Xeon).", "r²SCAN relaxation, 3 runs (14 atoms, 72 k-points): from 13 s (2 steps) to 1.8 min (26 steps) on 16 vCPUs (AMD EPYC), summing to 2.4 min.", "r²SCAN relaxation (14 atoms, 36 k-points, 8 steps): 64 s on 4 vCPUs (AMD EPYC 9R45).", "r²SCAN relaxation (14 atoms, 120 k-points, 25 steps): 15 s on one H100 GPU.", "r²SCAN single point with band energies, 2 runs (14 atoms, 72 k-points): 33 s (bands at 75 k-points) and 60 s (bands at 261 k-points) on 16 vCPUs.", "r²SCAN single point with band energies (14 atoms, 72 k-points, bands at 83 k-points): 59 s on 4 vCPUs (Intel Xeon 6975P-C).", "r²SCAN+SOC single point with band energies (14 atoms, 45 k-points, bands at 15 k-points): 2.4 min on 4 vCPUs (Intel Xeon 6975P-C).", "Together these used 2.0 vCPU-hours and 15 s of an H100."]}}